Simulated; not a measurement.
{"formula": "Ag2Sb", "space_group": "C2/m", "property": "optical response and colour of a metal", "method": {"name": "r²SCAN", "program": "dft", "known_error": "In our tests on 21 metals, its reflectance near 633 nm missed the measured one by 4 percentage points in the median, but by 19 to 28 in copper, TiN and AuAl₂, and in an earlier test by 38 in VN."}, "notes": ["The spectrum is that of independent particles, without local fields or spin–orbit coupling. The free electrons' damping isn't calculated, but taken as 0.1 eV. The transitions between bands are smeared by 0.1 eV, and their lifetimes, which would smooth peaks and dips, are left out.", "A reflectance is a flat surface's at normal incidence, and the colour is that of its mirror reflection in daylight. They and ε are means over polarisations. The film is free-standing and has that mean ε, and the sunlight is AM1.5G. The sphere is far smaller than the wavelength, and a value for a range is a mean over photon energy. The dip is the lowest clear local minimum from 390 to 750 nm, and its place is only rough.", "r²SCAN puts the filled d bands of Ag too high, so any transitions from them begin too low, in a true metal by some tenths of an eV.", "The lowest plasmon is taken as the first energy at which ε₁ rises through zero with an ε₂ under 2, or under 5 if that zero is sharp. The strongest peak of energy loss can lie far higher. Over 8 eV ε₁ often grazes zero, so the plasmon can be many eV wide, and another zero could have counted. Its energy hasn't been tested against measurement."], "structure": {"cell": {"a": 11.309, "b": 3.112, "c": 7.609, "beta": 112.43}, "sites": [["Ag", "4i", 0.0536, 0, 0.2793], ["Ag", "4i", 0.3657, 0, 0.9798], ["Sb", "4i", 0.332, 0, 0.3373]], "relaxed_in": "r²SCAN", "starting_structure": "a calculated one from the Alexandria database"}, "values": {"unscreened_plasma_energy_of_free_electrons_eV": 5.92, "least_unscreened_plasma_energy_over_polarisations_eV": 4.42, "polarisation_of_plasmon_and_onset": "in the direction in which the crystal conducts best", "lowest_plasmon_eV": 11.31, "interband_onset_eV": null, "reflectance_percent": {"450 nm": 60, "550 nm": 60, "633 nm": 64, "650 nm": 66}, "permittivity_at_633_nm": {"ε1": -8.2, "ε2": 19}, "dip_in_reflectance": {"wavelength_nm": 480, "reflectance_percent": 58}, "interband_ε2": {"0.5 eV": 73, "0.75 eV": 42, "1 eV": 23, "1.25 eV": 19, "1.5 eV": 23, "2 eV": 18, "3 eV": 15, "5 eV": 4.7}, "plasmonic_quality_−ε1/ε2_at_633_nm": 0.44, "colour_CIELAB": {"L*": 82, "a*": 2, "b*": 0, "C*": 2}, "sunlight_absorbed_by_an_opaque_piece_percent": 33, "daylight_through_a_10_nm_film_percent": 23, "width_of_hyperbolic_range_eV": 0.0, "absorption_of_a_small_sphere_in_water_um2_per_um3": {"400 to 700 nm": 14, "700 to 1350 nm": 4.1}, "mean_interband_ε2_from_800_to_2500_nm": 32}, "ground_state": {"method": "r²SCAN", "program": "dft", "energy_above_hull_meV_per_atom": 102, "magnetic_order": "none"}, "notes_on_the_results": {"notes": ["The free electrons' plasma energy is 5.92 eV (7.5 along b, 5.4 nearly perpendicular to the bc plane and 4.4 at 6° from c). The plasmon is given for light polarised in the direction in which the crystal conducts best. With the transitions between bands, the lowest plasmon lies at 11.31 eV, where that polarisation's ε₁ rises through zero and ε₂, with the free electrons' part, is 1.2.", "Up to 8 eV, the mean ε₂ of the transitions between bands has a local peak of 24 at 1.6 eV. For light polarised in the direction in which the crystal conducts best, the ε₂ of the transitions between bands is already over 1 at 0.3 eV, the lowest energy that is looked at, so no onset is given. A clear window, in which it stays under 1 just above the plasmon, is looked for only where the plasmon lies under 5 eV.", "At 633 nm, by axis, ε is −13 + 14i along b, −10 + 21i at 34° from a and −1.6 + 21i at 12° from c. Depending on the polarisation, the reflectance runs from 56 to 70%, a contrast of 14 points.", "The absorption of a small sphere of it in water has no strong, clear peak between 0.5 and 5 eV, but rises to 118 μm² per μm³ by 5 eV. The sphere's plasmon needs ε₁ near −3.5 and a small ε₂.", "From 1.12 eV to 1.81 eV, ε₁ is negative for one polarisation and positive for another, and that is the widest of several such stretches. But to count as hyperbolic it has to be larger in size than ε₂ in both, and no such range is 0.05 eV wide. Within that stretch it comes nearest at 1.36 eV, where ε is −36 + 15i along b and 11 + 21i at 31° from a.", "The remaining notes are on the crystal's structure and ground state.", "Another structure of this formula, one built by analogy in space group P4/nmm, lies 44 meV per atom below the crystal."]}, "run_times": {"this_property": ["r²SCAN single point with independent-particle optics (6 atoms, 525 k-points, 91 bands, k·p interpolation between the k-points): 1.7 min on 4 vCPUs (AMD EPYC)."]}}